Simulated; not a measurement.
{"formula": "CrMn4Co3", "space_group": "P4/mmm", "property": "optical response and colour of a metal", "method": {"name": "r²SCAN", "program": "dft", "known_error": "In our tests on 21 metals, its reflectance near 633 nm missed the measured one by 4 percentage points in the median, but by 19 to 28 in copper, TiN and AuAl₂, and in an earlier test by 38 in VN."}, "notes": ["The spectrum is that of independent particles, without local fields or spin–orbit coupling. The free electrons' damping isn't calculated, but taken as 0.1 eV. The transitions between bands are smeared by 0.1 eV, and their lifetimes, which would smooth peaks and dips, are left out.", "A reflectance is a flat surface's at normal incidence, and the colour is that of its mirror reflection in daylight. They and ε are means over polarisations. The film is free-standing and has that mean ε, and the sunlight is AM1.5G. The sphere is far smaller than the wavelength, and a value for a range is a mean over photon energy. The dip is the lowest clear local minimum from 390 to 750 nm, and its place is only rough.", "These are the figures of the magnetic order that is given, and can change much with that order. The plasma energy and colour can be far off if the moments are false.", "The lowest plasmon is taken as the first energy at which ε₁ rises through zero with an ε₂ under 2, or under 5 if that zero is sharp. The strongest peak of energy loss can lie far higher. Over 8 eV ε₁ often grazes zero, so the plasmon can be many eV wide, and another zero could have counted. Its energy hasn't been tested against measurement.", "The remaining notes are on the crystal's structure and ground state.", "r²SCAN puts the magnetic metals Cr, Fe and Co too low in energy beside many of their compounds, so one that has been made can seem unstable, most of all where that element is among its competing phases.", "r²SCAN can give a metal moments that are too large, or that the real one lacks, and can choose the wrong order.", "r²SCAN's large moments on Mn made several metals' volumes over 5% too large in our tests."], "structure": {"cell": {"a": 2.897, "c": 11.463}, "sites": [["Cr", "1a", 0, 0, 0], ["Mn", "2h", 0.5, 0.5, 0.1348], ["Mn", "2h", 0.5, 0.5, 0.3783], ["Co", "1b", 0, 0, 0.5], ["Co", "2g", 0, 0, 0.2543]], "relaxed_in": "r²SCAN", "starting_structure": "a calculated one from the Alexandria database"}, "values": {"unscreened_plasma_energy_of_free_electrons_eV": 2.73, "least_unscreened_plasma_energy_over_polarisations_eV": 2.39, "polarisation_of_plasmon_and_onset": "across c", "lowest_plasmon_eV": 9.18, "interband_onset_eV": null, "reflectance_percent": {"450 nm": 53, "550 nm": 51, "633 nm": 50, "650 nm": 50}, "permittivity_at_633_nm": {"ε1": 7.9, "ε2": 21}, "dip_in_reflectance": {"wavelength_nm": 610, "reflectance_percent": 50}, "interband_ε2": {"0.5 eV": 80, "0.75 eV": 45, "1 eV": 30, "1.25 eV": 26, "1.5 eV": 23, "2 eV": 21, "3 eV": 22, "5 eV": 8.1}, "colour_CIELAB": {"L*": 76, "a*": 0, "b*": -2, "C*": 2}, "sunlight_absorbed_by_an_opaque_piece_percent": 45, "daylight_through_a_10_nm_film_percent": 20, "width_of_hyperbolic_range_eV": 0.0, "absorption_of_a_small_sphere_in_water_um2_per_um3": {"400 to 700 nm": 10, "700 to 1350 nm": 5.1}, "mean_interband_ε2_from_800_to_2500_nm": 37}, "ground_state": {"method": "r²SCAN", "program": "dft", "energy_above_hull_meV_per_atom": 46, "magnetic_order": "ferrimagnetic"}, "notes_on_the_results": {"notes": ["The free electrons' plasma energy is 2.73 eV (2.9 across c and 2.4 along c). The plasmon is given for light polarised across c, where the crystal conducts best. That polarisation's ε₁ first rises through zero at 0.95 eV, but with an ε₂ of 29 that is too damped to count as a plasmon. The lowest zero that is sharp, or has little loss, is the plasmon at 9.18 eV.", "For light polarised across c, the ε₂ of the transitions between bands is already over 1 at 0.3 eV, the lowest energy that is looked at, so no onset is given. A clear window, in which it stays under 1 just above the plasmon, is looked for only where the plasmon lies under 5 eV.", "The absorption of a small sphere of it in water has no strong, clear peak between 0.5 and 5 eV, but rises to 56 μm² per μm³ by 5 eV. The sphere's plasmon needs ε₁ near −3.5 and a small ε₂.", "From 0.37 eV to 0.76 eV, ε₁ is negative for one polarisation and positive for another, and that is the widest of several such stretches. But to count as hyperbolic it has to be larger in size than ε₂ in both, and no such range is 0.05 eV wide. Within that stretch it comes nearest at 0.60 eV, where ε is −27 + 67i across c and 9.3 + 64i along c."]}, "run_times": {"this_property": ["r²SCAN single point with independent-particle optics (8 atoms, 864 k-points, 432-point k-mesh for the optics, 143 bands, k·p interpolation between the k-points, spin-polarised): 3.3 min on 4 vCPUs (AMD EPYC)."]}}